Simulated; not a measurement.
{"formula": "AgBi2InS5", "space_group": "Cmc2_1", "property": "point defect", "of": {"defect": "In on Bi's site", "site": ["Bi", "4a", 0, 0.347, 0.2778]}, "method": {"name": "r²SCAN supercell at one k-point, searched from several starting structures in PBEsol, corrected for its size, and set against HSE06's band edges", "program": "VASP 6.6.1, with our DFT code for the band edges and the permittivity, and pydefect 0.10.1 for the correction"}, "notes": ["The remaining notes are on the crystal's structure and ground state.", "r²SCAN puts Cu's and Ag's filled d levels too high, so such a compound's gap is typically 0.6 to 1.1 eV too narrow, and can close.", "With spin–orbit coupling a gap in r²SCAN is usually too narrow, so it needn't be nearer the real one than the gap without."], "caution": "Some of these results are doubtful; see the notes after them.", "structure": {"cell": {"a": 3.923, "b": 17.691, "c": 12.714}, "sites": [["Ag", "4a", 0, 0.0124, 0], ["Bi", "4a", 0, 0.347, 0.2778], ["Bi", "4a", 0, 0.4047, 0.7338], ["In", "4a", 0, 0.2937, 0.9828], ["S", "4a", 0, 0.0033, 0.6972], ["S", "4a", 0, 0.1453, 0.924], ["S", "4a", 0, 0.2064, 0.329], ["S", "4a", 0, 0.2192, 0.6136], ["S", "4a", 0, 0.4347, 0.9328]], "relaxed_in": "r²SCAN", "starting_structure": "a calculated one from the Alexandria database"}, "values": {"host_band_gap_eV": 1.86, "stable_charges": [0, -1, -2], "further_charges_may_be_stable": true, "transition_levels": [{"charges": "0/-1", "above_valence_band_eV": 1.04, "below_conduction_band_eV": 0.82}, {"charges": "-1/-2", "above_valence_band_eV": 1.13, "below_conduction_band_eV": 0.73}], "formation_energy_with_fermi_level_at_valence_band_top_eV": {"0": 1.1, "-1": 2.15, "-2": 3.28}, "formation_energy_with_fermi_level_in_mid_gap_eV": 1.1, "growth_for_these_energies": {"favours_the_defect": "most", "chemical_potentials_from_elements_at_0_K_eV": {"In": -0.93, "Bi": -0.04}, "in_equilibrium_with": ["the phases into which the crystal would decompose, in its place", "solid Bi₂S₃ from the Materials Project", "solid AgInS₂ from the Materials Project", "solid AgIn₅S₈ from the Materials Project"]}, "opposite_growth": {"chemical_potentials_from_elements_at_0_K_eV": {"In": -1.33, "Bi": -0.34}, "in_equilibrium_with": ["the phases into which the crystal would decompose, in its place", "solid Bi₂S₃ from the Materials Project", "solid AgInS₂ from the Materials Project", "solid AgBi₃S₅ from the Materials Project"], "adds_to_formation_energy_eV": 0.1}, "unpaired_electrons": {"0": 0, "-1": 1, "-2": 0}, "capture_of_a_carrier": {"charge_before": -1, "captures": "hole", "zero_phonon_line_eV": 1.04, "relaxation_energy_eV": 0.49, "mean_phonon_energy_meV": 19, "huang_rhys_factor": 26.1, "classical_barrier_to_nonradiative_capture_eV": 0.16, "emission_peak_if_radiative_eV": 0.55, "emission_width_at_300_K_eV": 0.38}}, "ground_state": {"method": "r²SCAN", "program": "our DFT code", "energy_above_hull_meV_per_atom": 46, "magnetic_order": "none"}, "notes_on_the_results": {"notes": ["Charges from 0 to −2 were calculated, in a supercell of 54 atoms whose images lie 10.6 Å apart. There, at one mean-value k-point, away from Γ, VASP relaxed ten defect structures with PBEsol, and then, with r²SCAN, the best at each charge that the defect held. A relaxation stops, often at its first step in the second functional, once it is predicted to gain under 4 meV more in the first or 8 meV in the second, and that gain is counted. One that runs out of steps may have up to 50 meV left. The size correction (after Kumagai and Oba) uses a static permittivity of 16 to 84 by axis. Of two sites it is on the one that is lowest at a charge of −2, by 0.43 eV in PBEsol. Its other charges were started only there, and on another site its levels may differ.", "Aligned by the mean electrostatic potential, HSE06's valence-band top lies 0.47 eV below r²SCAN's, and its conduction-band bottom 0.09 eV above r²SCAN's, whose gap is 1.30 eV with the supercell's settings. These values leave out spin–orbit coupling, which narrows the ground state's gap by 0.33 eV. Unless it is said below, a deep level stays put while those edges move, so its depth changes by that edge's shift.", "At a charge of −2, it has 7 S at 2.81 to 3.34 Å, where Bi had 6 S at 2.57 to 3.45 Å, and lies 0.3 Å off the site. At a charge of −1, with one unpaired electron and 45% of the atoms' spin on one In, it has 5 S at 2.61 to 3.21 Å, where Bi had 5 S at 2.57 to 3.09 Å. At a charge of 0, it has 5 S at 2.47 to 3.20 Å, where Bi had 5 S at 2.57 to 3.09 Å, and lies 0.4 Å off the site.", "These energies put the crystal 46 meV per atom above its competing phases of other formulas, so it is taken as level with them, which narrows the chemical potentials' range or fixes them.", "At a charge of −1 the defect can capture a hole from the valence-band top, which frees 1.04 eV. The atoms then move, by 6.3 amu^½ Å in mass-weighted distance, and give 0.49 eV to phonons, so the emission peaks at 0.55 eV. Of that relaxation, 0.14 eV is the correction for the cell's size, mostly for the ions' polarisation beyond it. The motion and its forces are only those within the cell. By the forces that set off that motion, the phonons' mean energy is 19 meV, and so the Huang–Rhys factor is 26. That makes the band 0.23 eV wide at half its height in the cold, and 0.38 eV at 300 K. The two states' parabolas cross 0.16 eV up, which is the classical barrier to capture without light. Any error in HSE06's gap passes into these energies. Stiff modes rule the phonons' mean energy, so the Huang–Rhys factor is a lower bound. In our tests in GaN, this method's emission peaks were 0.15 to 0.9 eV too low.", "No run was made at a positive charge, since the search stops where PBEsol shows no level of the defect's own for more holes, so such a state isn't ruled out.", "With the Fermi level less than 0.22 eV below the conduction-band bottom its energy is below zero, so it would form until it had pushed the Fermi level back.", "The charge −1 is stable by only 0.04 eV, which is within this method's error, so it may not be stable at all. Only the nearest neighbours are listed, so longer bonds may be left out."], "on_the_method": {"known_error": "This sort of defect wasn't checked systematically, but donors' levels deeper than 0.1 eV were 0.4 eV from measured ones on average, and anion vacancies' 0.6 eV; formation energies were 0.5 eV off for Schottky and Frenkel pairs, nearly all in halides, and a like calculation of neutral oxygen vacancies was 0.8 eV off."}}, "run_times": {"this_property": ["Our DFT code, r²SCAN single point (18 atoms, 24 k-points): 15 s on 4 vCPUs (AMD EPYC).", "Our DFT code, HSE06 single point with band energies (18 atoms, 60 k-points, bands at 3 k-points): 4.1 min on 32 vCPUs (Intel Xeon).", "Our DFT code, r²SCAN single point with band energies (18 atoms, 81 k-points, bands at 4 k-points): 27 s on 4 vCPUs (AMD EPYC).", "Our DFT code, r²SCAN DFPT Γ-point phonons, permittivity and Born charges with their ground state (18 atoms, 81 k-points, further k-points of its own for the field's response): 2.9 min on 16 vCPUs (AMD EPYC).", "Our DFT code, r²SCAN DFPT Γ-point phonons with their ground state (18 atoms, 240 k-points): 4.5 min on 16 vCPUs (AMD EPYC).", "pydefect, finite-size charge corrections, 20 runs: 2 to 6 s each on 4 vCPUs (AMD EPYC), summing to 67 s.", "Its runs, timed or not, include those on the perfect crystal, and any on an element, but not those behind its hull of competing phases."]}}